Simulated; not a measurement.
{"fragment": "AlCl", "formula": "AlCl", "face": "η₂-CuAl(001)", "about": "Part of a network of reactions for the thermal atomic layer deposition of CuAl on itself. The slab was cut from the crystal at rev-vdW-DF2's lattice (a = 12.064, b = 4.085, c = 6.914 Å), and is 11.3 Å thick, with its lowest 70% of atoms held and Al and Cu outermost. That cell is monoclinic, with β = 124.9°. In rev-vdW-DF2 it had the lowest surface energy of 43 endings of 6 low-index faces that aren't polar, each in its smallest cell, at chemical potentials midway between those of the film's equilibria with its two neighbouring solids. In rev-vdW-DF2's tests of this slab with Cl, CO and an adatom, a finer k-mesh than the energies' moved an energy of adsorption by up to 0.02 eV (1.6%), a wider cell (where the site was the same) by 0.01 eV (1.1%), and more held layers by 0.05 eV (3.6%), where the percentages are of those energies' mean size. The film is taken to be this form of the crystal, though it may grow in another, or be amorphous.", "method": "Plane-wave PAW DFT. rev-vdW-DF2 made the structures and vibrations, from starts that learned potentials proposed, and r²SCAN+rVV10, optB88-vdW and RPBE are single points on those structures. optB88-vdW is close kin to rev-vdW-DF2, so their agreement shows little, and RPBE has no dispersion, so it binds large fragments too weakly. A star marks what is adsorbed. Each fragment is alone in its cell on a clean face, where a film that grows is crowded and rough. Energies are electronic, with no zero-point energy unless they say so. The slab is Al60Cu55, with its lowest 80 atoms held, in a cell of 1.23 nm² by 27.5 Å, with a dipole correction. Its k-mesh is 2×2 shifted for structures and 3×3 shifted for energies, which are extrapolated from a Gaussian smearing of 0.2 eV. Each energy had a search for lower electronic states. rev-vdW-DF2's also tested for a magnet, and the other methods have spin only where it found one. Free molecules and solids were relaxed in rev-vdW-DF2 too, in cells and meshes of their own, and each method has one cutoff for them and the slab. Atoms count as bonded within 1.22 times the sum of their covalent radii plus 0.1 Å, and hollows of different stacking aren't told apart. Wavenumbers are with the slab held still, so by the reduced mass the stretch of a bond to one of its atoms is too low, by up to about half where that atom is much the lighter.", "search": "The learned potential PET-MAD relaxed 40 starts, which were made by docking it at random sites. It then tried 16 changes to the lowest. Another learned potential relaxed 48 more starts. DFT relaxed 5 of the proposed structures.", "known_errors": ["Against 9 binding energies of H, O and small molecules on Ru, Rh and Ir, derived from measurements, the mean absolute error was 0.33 eV (29% of the mean size) in rev-vdW-DF2, 0.49 (43%) in r²SCAN+rVV10, 0.33 (29%) in optB88-vdW and 0.29 (25%) in RPBE. In rev-vdW-DF2, all of them were too strong. RPBE's error is mostly that of NH₃ and two alkanes, which it binds too weakly or not at all. In rev-vdW-DF2, 7 differences between them of over 0.2 eV (0.61 on average) were 25% off, and 100% had the right sign. So rev-vdW-DF2 missed our pass mark (0.2 eV and 25%, with differences under 50% off and 85% right in sign). Trends between faces are barely tested. No measured case had a halogen, a precursor or a large ligand, or was on Mo or a compound.", "In all 26 whole reactions that were checked against tabulated enthalpies (of metal halides, carbonyls and RuO₄), all four methods put the way from the gaseous precursor to the film too far uphill, by a mean 1.6 to 1.9 eV a molecule (47% to 57% of the mean size). Their spread doesn't show this error, and how it's shared among the steps is unknown.", "A random 75 early fragments were searched again, about three times as hard and from another seed. In rev-vdW-DF2 that found a state over 0.1 eV lower (3% of a mean formation energy) in 6 of them, by at most 0.8 eV. The larger ones among them had had about 50 to 65 starts on PET-MAD, where later ones have 112."], "adsorption_energy_eV": {"reaction": "AlCl(g) → AlCl*", "rev-vdW-DF2": -1.9, "r²SCAN+rVV10": -2.16, "optB88-vdW": -1.91, "RPBE": -1.42, "range": "0.74 eV, 40% of their mean size (0.26 eV without RPBE)", "signs": "agree"}, "formation_energy_eV": {"reaction": "Al(solid) + HCl(g) → AlCl* + 0.5 H2(g)", "rev-vdW-DF2": -1.51, "r²SCAN+rVV10": -1.39, "optB88-vdW": -1.71, "RPBE": -1.08, "range": "0.63 eV, 44% of their mean size (0.32 eV without RPBE)", "signs": "agree"}, "desorption": {"about": "Whole, by detailed balance with an ideal gas, assuming that every collision sticks with no barrier, on 15 sites a nm². It may react sooner. The adsorbate's atoms vibrate harmonically on a rigid slab, with imaginary modes and those under 50 cm⁻¹ raised to that, which understates the entropy of what is loosely bound.", "°C": [200, 300, 400], "rev-vdW-DF2_zero_point_change_on_adsorbing_eV": 0.04, "free_energy_of_adsorption_at_10_Pa_eV": {"rev-vdW-DF2": [-0.7, -0.46, -0.22], "r²SCAN+rVV10": [-0.95, -0.71, -0.47], "optB88-vdW": [-0.71, -0.47, -0.23], "RPBE": [-0.22, 0.02, 0.26]}, "log10_rate_constant_per_s": {"rev-vdW-DF2": [-3.4, 0.0, 2.3], "r²SCAN+rVV10": [-6.1, -2.3, 0.4], "optB88-vdW": [-3.5, -0.1, 2.2], "RPBE": [1.7, 4.2, 5.9], "range": [7.8, 6.5, 5.5], "range_without_RPBE": [2.7, 2.3, 1.9]}}, "in_rev-vdW-DF2": {"bonded": "Al to 3 Al and 2 Cu; Cl to 1 Al", "bonds_to_the_slab_Å": {"Al1–Al(s)": [2.56, 2.58, 2.94], "Al1–Cu(s)": [2.81, 2.88], "Cl2–Al(s)": [2.38]}, "own_bonds_Å": {"Al1–Cl2": 2.36}, "bader_charge_e": "not given, as its basins were doubtful", "work_function_eV": {"clean": 4.09, "with_it": 4.32}, "d_band_centre_of_the_bonded_atoms_when_clean_eV": -3.68, "largest_move_of_a_slab_atom_Å": 0.31, "wavenumbers_cm-1": "74 105 133 175 235 320", "poses_and_their_eV_above_it_on_the_structures_mesh": [["Al to 3 Al and 2 Cu; Cl to 1 Al", 0.0], ["Al to 3 Al and 2 Cu; Cl to 1 Al", 0.08], ["Al to 3 Al and 1 Cu", 0.09]], "structure_Å": "Al1 0.00 0.00 1.53; Cl2 2.10 -0.64 2.38; Cu(s) 0.35 0.07 -1.26; Al(s) -1.09 1.85 0.10; Al(s) 2.53 -0.32 0.06; Cu(s) 1.42 1.96 -0.02; Al(s) -0.90 -2.00 0.20"}, "run_times": ["a search for a fragment's poses with the learned potential PET-MAD (117 atoms): 329 s on 16 vCPUs (Intel Xeon).", "relaxations with a learned potential, and not DFT (117 atoms): 7 s on one shared H100.", "rev-vdW-DF2 relaxation of a slab, 6 runs (115 to 117 atoms): 71 to 165 s each on 16 vCPUs (AMD EPYC, Intel Xeon).", "rev-vdW-DF2 single point on a slab, with a search for lower electronic states, 4 runs (115 to 117 atoms): 61 to 878 s each on 16 vCPUs (AMD EPYC, Intel Xeon).", "r²SCAN+rVV10 single point on a slab, with a search for lower electronic states, 2 runs (115 to 117 atoms): 171 to 196 s each on 16 vCPUs (AMD EPYC).", "optB88-vdW single point on a slab, with a search for lower electronic states, 2 runs (115 to 117 atoms): 72 to 266 s each on 16 vCPUs (AMD EPYC, Intel Xeon).", "RPBE single point on a slab, with a search for lower electronic states, 2 runs (115 to 117 atoms): 43 to 54 s each on 16 vCPUs (AMD EPYC, Intel Xeon).", "rev-vdW-DF2 force constants of an adsorbate by finite differences in the DFT code (117 atoms): 236 s on 16 vCPUs (AMD EPYC)."]}